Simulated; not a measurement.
{"series": "Ru(CH2CHCH2)2(cod)* → Ru(CH2CHCH2)2* + cod* (cod is 1,5-cyclooctadiene, C8H12) on Ru(0001)", "what_changes": "the layer that covers the face", "about": "These values are gathered from the members' own records, and the series may have further members that aren't given here. A pair of members is compared in the methods that have both. The methods disagree on it if two put it in opposite orders, each by more than any stated margin, and it's otherwise too close to tell if one is within that margin. Signs are counted likewise. A percentage is null where the mean size is within the margin. Agreement between methods doesn't show that they're right.", "quantities": [{"quantity": "the top above the free molecule, in eV", "methods_and_checks": ["Plane-wave PAW DFT. rev-vdW-DF2 made the structures and vibrations, from starts that learned potentials proposed, and r²SCAN+rVV10, optB88-vdW and RPBE are single points on those structures. optB88-vdW is close kin to rev-vdW-DF2, so their agreement shows little. RPBE has no dispersion, so it binds large fragments too weakly, to the slab and to each other. A star marks what is adsorbed. Energies are electronic, with no zero-point energy unless they say so. PET-MAD ran with D3 dispersion. A covered cell keeps its whole layer, and no barrier to getting through that is counted. Against 15 barriers of small molecules on Ru, Rh, Ir and NiAl, derived from measurements (three are those of functionals that match molecular beams, one of them RPBE), the mean absolute error was 0.41 eV (46% of the mean size) in rev-vdW-DF2, 0.50 (55%) in r²SCAN+rVV10, 0.35 (39%) in optB88-vdW and 0.16 (18%) in RPBE. On average rev-vdW-DF2 put the 7 from the gas 0.56 eV (77%) too low, the 5 splittings on the surface 0.29 eV (31%) too low and the 3 recombinations 0.28 eV (22%) too high. In rev-vdW-DF2, 29 differences between them of over 0.2 eV (0.87 on average) were 58% off, and 86% had the right sign. So rev-vdW-DF2 missed our pass mark (0.2 eV and 25%, with differences under 50% off and 85% right in sign). RPBE met it. Trends between faces are barely tested. No measured case had a halogen, a precursor or a large ligand, or was on Mo or a silicide. That check is of clean faces. Among spectators only two values were checked, water's binding among O on Ru and CO's barrier to burning among O on Rh (with 0.44 of a layer, against the measured 0.5), and the mean absolute error was 0.18 eV (20% of the mean size) in rev-vdW-DF2, 0.33 (37%) in r²SCAN+rVV10, 0.18 (21%) in optB88-vdW and 0.27 (30%) in RPBE. These are too few for a pass."], "members": [{"member": "none", "note": "On the lowest proposed path DFT couldn't converge this step's saddle, so the barrier is only an estimate, which may be too high or too low.", "rev-vdW-DF2": 0.19, "r²SCAN+rVV10": -0.36, "optB88-vdW": 0.18, "RPBE": 2.29}, {"member": "CH2CHCH2*, 3 in the cell, or 1.9 a nm²", "note": "The saddle's mode hardly changes the reacting Ru–C distance, so it's mainly another motion, such as a turn, a slide or an approach to the slab. Its own record lists doubts.", "r²SCAN+rVV10": 0.22, "optB88-vdW": 0.83, "RPBE": 3.32}, {"member": "CO*, 12 in the cell, or 7.5 a nm²", "note": "On the lowest proposed path DFT couldn't converge this step's saddle, so the barrier is only an estimate, which may be too high or too low.", "rev-vdW-DF2": 0.75, "r²SCAN+rVV10": 0.33, "optB88-vdW": 0.82, "RPBE": 4.69}, {"member": "NH*, 12 in the cell, or 7.5 a nm²", "note": "Its own record lists doubts. ", "rev-vdW-DF2": 1.65, "r²SCAN+rVV10": 1.42, "optB88-vdW": 1.28, "RPBE": 2.5}, {"member": "O*, 12 in the cell, or 7.5 a nm²", "note": "Its own record lists doubts.", "rev-vdW-DF2": 0.22, "r²SCAN+rVV10": -0.27, "optB88-vdW": -0.11, "RPBE": 2.21}, {"member": "H*, 16 in the cell, or 10.1 a nm²", "note": "Its own record lists doubts.", "rev-vdW-DF2": 0.51, "r²SCAN+rVV10": 0.02, "optB88-vdW": 0.49, "RPBE": 2.61}]}]}